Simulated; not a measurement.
{"formula": "Ca3Ga2P4", "space_group": "C2/c", "property": "surface energy and band edges", "of": {"face": "(1 0 0)", "termination": "Ga, with P at 0.61 Å beneath it as cut"}, "method": {"name": "r²SCAN on a slab, with HSE06 for the band edges that are marked so", "program": "dft", "known_error": "In our tests on ten faces, ionisation energies were on average 0.4 eV off in HSE06 and 0.8 in r²SCAN, and up to 1.1 and 1.7 too low (MgO), and seven faces' affinities 0.3 and 0.4 eV off on average, and up to 0.9 and 1.2; the surface energy is untested."}, "notes": ["The band edges are the crystal's own, and leave out the face's states in the gap.", "The cut breaks 6.3 Ca–P (2.90 Å) and 6.3 Ga–P (2.42 Å) bonds per nm², for the two new faces together.", "The slab is bare and stoichiometric. A learned potential (PET-OMat) chose its cut and starting positions, from which r²SCAN relaxed it, with its middle held. A reconstruction may have been missed.", "The remaining notes are on the crystal's structure and ground state.", "The gap in r²SCAN is typically 20 to 30% too narrow, by our tests."], "values": {"surface_energy_J_per_m2": 0.69, "ionisation_energy_eV": 4.27, "electron_affinity_eV": 2.96, "ionisation_energy_hse06_eV": 4.4, "electron_affinity_hse06_eV": 2.72, "gap_at_face_eV": 1.16, "empty_surface_states_below_conduction_bottom_eV": 0.15, "tensile_surface_stress_averaged_over_directions_N_per_m": 0.8, "outer_atoms_move_out_from_slab_middle_A": {"Ga": -0.43}}, "structure": {"cell": {"a": 12.619, "b": 9.851, "c": 6.454, "beta": 91.02}, "sites": [["Ca", "4e", 0, 0.1004, 0.25], ["Ca", "8f", 0.1215, 0.3728, 0.9759], ["Ga", "8f", 0.2026, 0.1213, 0.5918], ["P", "8f", 0.1141, 0.3279, 0.4785], ["P", "8f", 0.1539, 0.088, 0.9382]], "relaxed_in": "r²SCAN", "starting_structure": "a calculated one from the Materials Project", "slab": {"atoms": 54, "thickness_A": 18.9, "surface_cell": {"a": 6.45, "b": 9.85, "gamma": 90.0}}}, "ground_state": {"method": "r²SCAN", "program": "dft", "energy_above_hull_meV_per_atom": 0, "magnetic_order": "none"}, "notes_on_the_results": {"notes": ["Another cut of this face gives 0.73 J/m²."]}, "run_times": {"this_property": ["The learned potential PET-OMat, first guess at the structure, which DFT may not use (18 atoms): 9 s on 4 vCPUs (AMD EPYC).", "The learned potential PET-OMat, screening and relaxations of candidate slabs, 3 runs (at most 128 atoms): from 52 s (1 face) to 4.2 min (14 faces) on 16 vCPUs, summing to 6.3 min.", "r²SCAN relaxation in a fixed cell, 10 runs (cell with vacuum): from 17 s (36 atoms, 6 k-points, 5 steps) to 1.9 min (108 atoms, 4 k-points, 6 steps) on 16 vCPUs (AMD EPYC), summing to 5.8 min.", "r²SCAN single point, 11 runs (cell with vacuum): from 14 s (36 atoms, 12 k-points) to 58 s (108 atoms, 6 k-points) on 16 vCPUs (AMD EPYC), summing to 4.8 min.", "r²SCAN single point, 7 runs: from 21 s (18 atoms, 54 k-points) to 36 s (36 atoms, 4 k-points, cell with vacuum) on 4 vCPUs (AMD EPYC), summing to 3.3 min.", "r²SCAN single point with band energies, 5 runs (cell with vacuum): from 48 s (54 atoms, 12 k-points, bands at 14 k-points) to 2.3 min (108 atoms, 6 k-points, bands at 12 k-points) on 16 vCPUs (AMD EPYC), summing to 6.1 min.", "r²SCAN single point with band energies, 2 runs (18 atoms, bands at 1 k-point): 15 s (30 k-points) and 20 s (50 k-points) on 4 vCPUs (AMD EPYC).", "HSE06 single point with band energies (18 atoms, 50 k-points, bands at 3 k-points): 31 s on 32 vCPUs (AMD EPYC).", "HSE06 single point (72 atoms, 2 k-points, cell with vacuum): 36 min on 32 vCPUs (AMD EPYC).", "HSE06 single point, 4 runs (36 atoms, 4 k-points, cell with vacuum): 7.6 to 13 min each on 16 vCPUs (AMD EPYC), summing to 41 min.", "Together these used 37 vCPU-hours.", "These runs were for 5 cuts of its faces together."]}}